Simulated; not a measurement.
{"formula": "CaRh4P3", "space_group": "P4/mmm", "property": "orbital make-up of the electronic states", "method": {"name": "r²SCAN, with Löwdin's projections of the states", "program": "our DFT code", "known_error": "In our tests on 61 crystals, our DFT code and VASP agreed within 0.05 eV on a centre and 1 point on a share nine times in ten, but another choice of orbitals often changes a share by 10 to 60% of itself, and typically moves a centre by 0.1 eV, or by 0.3 for an early metal's d and 0.7 for a metal's p."}, "notes": ["Our DFT code projects the states on free atoms' orbitals, made orthogonal by Löwdin's method, and our own script averages over energy, so counts and shares are approximate.", "A shell's centre is the mean energy of the middle 80% of its filled states, over all its element's atoms, and its marks are the means around their 10% and 90% points. Its count includes its share of the bonds, so a formally empty shell has one too.", "Energies are from the Fermi level, and states are counted down to −12 eV, or −17 for P 3p. A shell may have gaps between its marks, so its centre is a mean and needn't be a level. Weight in a distant band can pull a mark far out, and the centre too.", "Densities of states are of both spins, and are converged to about 5%, except beside narrow peaks and in dips. Those at the Fermi level are averaged over about 0.1 eV, so beside a steep edge they take in its tail.", "The rest of the states lies in shells that aren't named, such as most elements' outer s, or in no orbital, as between the atoms. Most metals' empty p shells aren't projected on, so their neighbours' counts and shares take in part of that weight.", "The empty d shell of Ca is projected on for the shares, and not for the counts.", "The d shell of Ca is wide enough to take in part of the neighbours' states, so its weight at the Fermi level can be too high."], "values": {"filled_shells": {"Rh 4d": {"electrons_per_atom": 8.3, "centre_eV": -3.52, "lower_mark_eV": -6.3, "upper_mark_eV": -1.5}, "P 3p": {"electrons_per_atom": 3.5, "centre_eV": -5.63, "lower_mark_eV": -7.4, "upper_mark_eV": -2.0}}, "states_at_the_fermi_level_per_eV_per_atom": 0.35, "mean_states_per_eV_per_atom_in_ranges_from_the_fermi_level": {"−1.5 to 0 eV": 0.37, "−0.3 to 0 eV": 0.3, "0 to 0.3 eV": 0.4, "0 to 1.5 eV": 0.5}, "shares_at_the_fermi_level_percent": {"Rh 4d": 64, "P 3p": 22, "Ca 3d": 7, "the rest": 8}, "states_at_the_fermi_level_per_eV_per_atom_of_its_element": {"Ca 3d": 0.18, "Rh 4d": 0.44, "P 3p": 0.2}}, "structure": {"cell": {"a": 3.962, "c": 7.624}, "sites": [["Ca", "1a", 0, 0, 0], ["Rh", "4i", 0, 0.5, 0.3167], ["P", "1b", 0, 0, 0.5], ["P", "2h", 0.5, 0.5, 0.1535]], "relaxed_in": "r²SCAN", "starting_structure": "a calculated one from the Alexandria database"}, "ground_state": {"method": "r²SCAN", "program": "our DFT code", "energy_above_hull_meV_per_atom": 5, "magnetic_order": "none"}, "notes_on_the_results": {"notes": ["Within 1.5 eV of the Fermi level the density of states, per eV and atom and averaged over about 0.1 eV, is highest (0.82) at the lower end of that range. Within 1.5 eV of the Fermi level it is lowest (0.25) at −0.55 eV."]}, "run_times": {"this_property": ["Our DFT code, r²SCAN single point with density of states, 2 runs (8 atoms, 405 k-points, 2,601-point k-mesh for the density of states): 9 to 10 s each on 16 vCPUs (AMD EPYC).", "Of these, the runs added for the analysis of the shells (methods run: r²SCAN) used 2.4 vCPU-minutes.", "Of these, the runs added for the analysis of the Fermi level (methods run: r²SCAN) used 2.7 vCPU-minutes.", "A calculation may also rest on runs that weren't added for it."]}}